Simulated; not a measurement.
{"formula": "Ag7SnSe6", "space_group": "R3", "property": "plasma frequency and Fermi velocity", "method": {"name": "r²SCAN", "program": "The DFT code and BoltzTraP2 26.3.1", "known_error": "In our tests on 28 metals, its plasma frequencies missed the measured ones by 13% in the median and were mostly too high, most of all in the magnets Fe and FeSn, at 1.7 and 2.6 times the measured."}, "notes": ["BoltzTraP2 interpolated the bands from 332 irreducible k-points. The sums over the Fermi surface are at 300 K, without spin–orbit coupling. The plasma frequency is Drude's, unscreened. All electrons are taken to have one mean free path λ, which isn't calculated. Correlations that make electrons heavier are left out."], "caution": "The crystal's structure or ground state is in some doubt; see the notes after the results.", "values": {"plasma_frequency_eV": 1.93, "rms_fermi_velocity_1e5_m_per_s": 2.09, "resistivity_times_mean_free_path_1e-16_ohm_m2": 29.7, "lowest_plasma_frequency_eV": 1.02, "highest_plasma_frequency_eV": 2.25, "resistivity_times_mean_free_path_along_best_axis_1e-16_ohm_m2": 22.5, "resistivity_times_mean_free_path_along_worst_axis_1e-16_ohm_m2": 80.7}, "structure": {"cell": {"a": 7.32, "c": 20.405}, "sites": [["Ag", "3a", 0, 0, 0], ["Ag", "9b", -0.0038, 0.7629, 0.458], ["Ag", "9b", 0.0033, 0.2395, 0.8845], ["Sn", "3a", 0, 0, 0.6689], ["Se", "9b", 0.0626, 0.7291, 0.258], ["Se", "9b", 0.0642, 0.3312, 0.7463]], "relaxed_in": "r²SCAN", "starting_structure": "a calculated one from the Alexandria database"}, "ground_state": {"method": "r²SCAN", "program": "dft", "energy_above_hull_meV_per_atom": 80, "magnetic_order": "none"}, "notes_on_the_results": {"notes": ["The plasma frequency is 2.25 eV in the ab plane and 1.02 along c, with a root mean square of 1.93. On their own k-mesh, these sums have 0.74 states per eV and atom at the Fermi level.", "The resistivity times λ is 22.5 × 10⁻¹⁶ Ω m² in the ab plane and 80.7 along c, with a harmonic mean of 29.7.", "The remaining notes are on the crystal's structure and ground state.", "The crystal's relaxation moved far from the starting structure."]}, "run_times": {"this_property": ["r²SCAN single point with band energies, 5 runs (14 atoms, 162 k-points): from 20 s (bands at 43 k-points) to 2.4 min (bands at 332 k-points) on 16 vCPUs (Intel Xeon), summing to 6.7 min.", "BoltzTraP2, band interpolation and Boltzmann transport, 3 runs (14 atoms, 6 bands): from 3 s (125 irreducible k-points) to 4 s (43 irreducible k-points) on 4 vCPUs (Intel Xeon), summing to 10 s.", "Together these used 1.8 vCPU-hours."]}}